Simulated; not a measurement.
{"formula": "SrAlO(BO3)", "space_group": "Pccn", "property": "vacancy", "of": {"defect": "B vacancy", "charge": 0}, "method": {"name": "r²SCAN supercell, relaxed in a fixed cell", "program": "dft", "known_error": "In 25 pure metals the vacancy's energy was 0.3 eV from the measured one on average and up to 1.1 eV off, and five vacancies other than O's in compounds with a gap were 0.2 to 1.1 eV too low; no alloy or metallic compound was checked, and of magnetic compounds only two oxides, whose O vacancies were 0.3 and 0.9 eV too high."}, "notes": ["It is in a supercell of 112 atoms that repeats every 10.6 Å.", "In the compound the chemical potential of B is at most its element's, and wherever it is lower, the vacancy costs less by as much.", "Only the neutral defect was calculated, though in a crystal with a gap a charged one may cost less.", "The remaining notes are on the crystal's structure and ground state.", "The gap in r²SCAN is typically 20 to 30% too narrow, by our tests."], "caution": "Some of these results are doubtful; see the notes after them.", "values": {"formation_energy_with_its_atom_put_in_its_element_eV": 8.83, "the_same_with_no_atom_moved_eV": 11.22, "element_as": "α-rhombohedral B (space group R-3m)", "change_of_net_moment_muB": 1.0}, "structure": {"cell": {"a": 8.894, "b": 14.256, "c": 5.799}, "sites": [["Sr", "8e", 0.081, 0.1508, 0.2102], ["Al", "8e", 0.2091, 0.5712, 0.6282], ["B", "8e", 0.0977, 0.0873, 0.7136], ["O", "8e", 0.0262, 0.5384, 0.7188], ["O", "8e", 0.1164, 0.1801, 0.7629], ["O", "8e", 0.1965, 0.6244, 0.3571], ["O", "8e", 0.2093, 0.0429, 0.5856]], "relaxed_in": "r²SCAN", "starting_structure": "a calculated one from the Materials Project"}, "ground_state": {"method": "r²SCAN", "program": "dft", "energy_above_hull_meV_per_atom": 70, "magnetic_order": "none"}, "notes_on_the_results": {"notes": ["Relaxing moves the nearest atoms: 3 O by between 0.25 Å inwards and 0.84 Å outwards. The distances that shorten by 0.4 Å or more, to under 3.6 Å, are 1 O–O from 2.39 to 1.33 Å, 1 B–O from 2.83 to 1.58 Å, 1 O–Sr from 3.80 to 2.95 Å, 1 Al–B from 3.45 to 2.82 Å, 1 Al–O from 3.34 to 2.78 Å, 1 O–O from 2.99 to 2.41 Å and 4 more, which may include new bonds.", "The crystal's gap in r²SCAN is 4.96 eV, and the vacancy leaves 4.0 electrons in it, about 0.5 eV above the valence band, and 1.0 empty states in it, about 1.3 eV above the valence band. Further filled levels lie up to about 0.2 eV above the valence band.", "Many real oxides, nitrides and halides trap a hole on one or two anions beside a cation's vacancy, and a functional without exact exchange tends to spread it. So such a vacancy's empty levels may lie much deeper in the gap, and nothing here shows that it is a shallow acceptor.", "A learned potential (PET-OMat) gave DFT its first guess. It also pushed the atoms around this vacancy to look for other minima, and the lowest that it reached in that way led DFT to the form that counts. Such a search can miss a still lower one. Six further starting structures for DFT had a new bond between two of the vacancy's anions, or one anion moved into the empty site. Those gave no clearly lower form. Also relaxed: the same site from a starting structure with an anion in the empty site, 0.14 eV higher (its largest move is O's 1.15 Å, its shortest new contact is O–O at 1.33 Å and its highest filled level lies about 0.8 eV above the valence band); the same site from the undistorted crystal, 0.26 eV higher (its largest move is O's 1.27 Å, its shortest new contact is O–O at 1.35 Å and its highest filled level lies about 0.7 eV above the valence band); the same site from a starting structure with bonded anions, 1.06 eV higher (its largest move is O's 0.93 Å, its shortest new contact is O–O at 1.44 Å and its highest filled level lies about 0.6 eV above the valence band); the same site from a starting structure with bonded anions, 1.26 eV higher.", "The remaining notes are on the crystal's structure and ground state.", "The crystal's relaxation moved far from the starting structure.", "Another structure of this formula, one from OQMD in space group Pccn too but with its atoms arranged differently, lies 69 meV per atom below the crystal."]}, "run_times": {"this_property": ["The learned potential PET-OMat, relaxations of a supercell with a vacancy (111 atoms, 1 defect position): 4.7 min on 16 vCPUs (AMD EPYC).", "r²SCAN relaxation in a fixed cell, 17 runs (4 k-points): from 32 s (112 atoms, 6 steps) to 2.4 min (111 atoms, spin-polarised, 15 steps) on 16 vCPUs (AMD EPYC), summing to 18 min.", "r²SCAN single point, 19 runs: from 16 s (56 atoms, 32 k-points) to 1.8 min (111 atoms, 16 k-points, spin-polarised) on 16 vCPUs (AMD EPYC), summing to 14 min.", "r²SCAN single point (56 atoms, 8 k-points): 16 s on 4 vCPUs (AMD EPYC).", "Together these used 9.8 vCPU-hours.", "Its runs, timed or not, include those on the perfect crystal, but not any shared ones behind its element's energy."]}}